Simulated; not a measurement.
{"formula": "Sc2TiSi2", "space_group": "P4/mbm", "property": "magnetic ordering temperature, exchange couplings and magnons", "method": {"name": "r²SCAN linear response, with a classical Monte Carlo", "program": "The DFT code and UppASD 6.0.2"}, "notes": ["The spins are turned slightly, with all the electrons free to relax, and the energy is mapped on E = −Σ J e·e over pairs of unit vectors, so a positive J favours parallel spins.", "The Curie–Weiss temperature is much rougher than an ordering temperature, and can have the wrong sign where couplings compete.", "A coupling's neighbours are the number of such pairs that an atom of its first site has, on average.", "The remaining notes are on the crystal's structure and ground state.", "r²SCAN can give a metal moments that are too large, or that the real one lacks, and can choose the wrong order."], "caution": "Some of these results are doubtful; see the notes after them.", "structure": {"cell": {"a": 6.82, "c": 3.915}, "sites": [["Sc", "4g", 0.177, 0.677, 0], ["Ti", "2b", 0, 0, 0.5], ["Si", "4h", 0.3764, 0.8764, 0.5]], "relaxed_in": "r²SCAN", "starting_structure": "a calculated one from the Alexandria database"}, "values": {"neel_temperature_K": 479, "mean_field_temperature_K": 621, "curie_weiss_temperature_K": 294, "model_keeps_the_order": true, "magnon_bandwidth_meV": 254, "fastest_magnon_speed_km_per_s": 35, "slowest_magnon_speed_km_per_s": 29, "mean_spins_with_what_they_induce_μB": {"Ti": 2.33}, "chief_couplings": [{"pair": "Ti–Ti", "distance_Å": 3.91, "neighbours": 2, "spins": "opposed", "J_meV": -10.2}, {"pair": "Ti–Ti", "distance_Å": 4.82, "neighbours": 4, "spins": "parallel", "J_meV": 29.0}, {"pair": "Ti–Ti", "distance_Å": 6.21, "neighbours": 8, "spins": "opposed", "J_meV": -2.5}, {"pair": "Ti–Ti", "distance_Å": 6.82, "neighbours": 4, "spins": "parallel", "J_meV": -1.8}, {"pair": "Ti–Ti", "distance_Å": 7.83, "neighbours": 2, "spins": "parallel", "J_meV": 2.2}, {"pair": "Ti–Ti", "distance_Å": 7.86, "neighbours": 8, "spins": "opposed", "J_meV": -0.8}, {"pair": "Ti–Ti", "distance_Å": 9.65, "neighbours": 4, "spins": "parallel", "J_meV": -3.0}]}, "ground_state": {"method": "r²SCAN", "program": "dft", "energy_above_hull_meV_per_atom": 62, "magnetic_order": "antiferromagnetic"}, "notes_on_the_results": {"notes": ["In this calculation it is a metal.", "All of one atom's couplings add up to: Ti +161 meV. In such a sum each counts as positive where it favours this order. The model fades them out between 12 and 24 Å, and each sum is of the faded ones, though the chief couplings are given whole. In the model, parallel spins lie 42 meV per spin above this order, with the structure held.", "In the model this order is stable against every small turn, so no spiral, canting or other order lies lower.", "The magnons are from linear spin-wave theory without anisotropy. The higher magnons would be broadened by the electrons' spin flips.", "The response is on a k-mesh of 250 points, with a smearing of 0.1 eV.", "A metal's distant couplings converge slowly. In our test on 142 metals of up to 16 atoms, by the force theorem, a k-mesh 1.5 times as fine, with the couplings faded out by 36 Å, changed the mean-field temperature by a median 1%. It changed those stiffnesses and magnon speeds that we would give as values by a median 3%, and one in ten by over 14%, and it reversed the order's stability against small turns in 9 of the metals."]}, "run_times": {"this_property": ["r²SCAN single point (20 atoms, 48 k-points, spin-polarised, light settings): 28 s on 4 vCPUs (Intel Xeon).", "r²SCAN single point with exchange couplings (20 atoms, 250 k-points, spin-polarised): 13 min on 16 vCPUs (Intel Xeon).", "UppASD, classical Heisenberg Monte Carlo temperature scan with the model's ground state and spin waves (4 spins and 1,232 couplings per cell, supercells of some thousands of spins): 5.2 min on 2 vCPUs (AMD EPYC).", "Together these used 3.6 vCPU-hours."]}}